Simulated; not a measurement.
{"title": "The resistivity that dilute Cl adds to Pt2Si", "method": "Plane-wave PAW DFT in our DFT code, at 570 eV with a Fermi–Dirac smearing of 0.1 eV. In a small cell of 81 sites, r²SCAN relaxed each defect from one or more shaken starts with no symmetry, and the lowest end was searched for lower electronic and magnetic states in each functional but LAK, which is run without spin, and only where r²SCAN finds no moment. A moment that gains under 0.01 eV is dropped. That form, and up to two within 0.2 eV of it, were then relaxed with their symmetry held in a large cell of 216 sites at the crystal's own lattice, which chose between them. The resistivity is that of a lone defect in the infinite metal, to all orders in the large cell's self-consistent potential (on 3×3×3 k-points), and is averaged over its equivalent sites and orientations. One at.% is one defect for each 100 of the crystal's atoms. PBEsol, RPBE and LAK take the same structure, scaled to their own volume of the crystal. It's the cold, dilute limit, with no phonons, clusters or Kondo effect, and with no spin–orbit coupling unless that is named.", "our tests": "In our r²SCAN tests on about ten symmetric defects in six good metals, a denser mesh or a smearing of 0.04 eV changed the resistivity by at most 2%, and a cell of half the size by at most 4% (or 5% for one very weak scatterer). On 28 impurities' places, about twice as many fresh starts of the same kinds found nothing lower by more than about 0.01 eV, but other kinds of start often did. The functionals' spread is no bound on the error. Every guest between the sites also had a separate search, which began with it in a host atom's place. That found a lower form for about one in twelve, all in compounds, and their records give that form or tell of it. About half of all the guests between the sites also had a wider search in VASP, which led to a form lower than ours for about 4% of them, so some of the rest probably have one too. Where H, B, C, N, O, F, P, S, Cl or Ar stands for a host atom, it was also searched from farther off that site. That found a lower form or pair at about one site in five, as their records say. Other guests had that search only in a few roomy hosts. About 600 of the searched sites also had a wider search in VASP, which led to a still lower form or pair at about 4% of them, so some of the rest probably have one too.", "lab check": "This method passed its lab check on elemental metals. The main method differed from the measured residual resistivities of 67 solutes and vacancies, in 12 elemental metals, by 30% on average, where our limit for passing is 35%. The 6 vacancies were off by a factor of 1.6 on average (5 too high), and the 12 solutes in cobalt by a factor of 1.6 on average (11 too low). The worst was a magnetic solute, too low by a factor of 4.9 in r²SCAN, but within a quarter in three other functionals. The main method differed from 6 less certain values, among them Ru's only two, by a factor of 2.3 on average. We found no measurement for Rh, Ir or a compound.", "host": {"formula": "Pt2Si", "structure": "space group I4/mmm", "space group": "I4/mmm (139)", "a, b and c in r²SCAN, Å": [3.945, 3.945, 5.954]}, "defects": [{"defect": "Cl between the sites", "the added resistivity in the dilute limit, in µΩ·cm per at.%, as a mean over directions": {"r²SCAN": 22.6, "PBEsol": 22.3, "RPBE": 22.0, "LAK": 22.9}, "the methods' range, as % of their mean": 4, "that resistivity along each axis, in r²SCAN": {"a": 26.4, "c": 15.1}, "that resistivity from the small cell, in r²SCAN": {"relaxed": 21.5, "relaxed, with spin–orbit coupling": 25.4}, "the relaxed defect, in r²SCAN": {"nearest atoms' distances from it, Å (and those of their sites in the perfect crystal)": ["1 Si at 2.14 (1.28)", "4 Pt at 2.47 (2.04)"], "largest move of a host atom, Å": 0.86, "swelling of the crystal at a fixed number of sites, Å³, from the stress": 25.1, "Bader charge, e": -0.62, "host atoms' median Bader charges, e": {"Si": 1.63, "Pt": -0.81}}, "search": {"starts": 6, "of which ended in this form": 2, "next lowest ends, in r²SCAN": [{"eV higher, in the small cell": 0.33, "nearest atoms": {"Si": 1, "Pt": 3}, "shortest distance, Å": 2.17}, {"eV higher, in the small cell": 0.36, "nearest atoms": {"Pt": 8, "Si": 6}, "shortest distance, Å": 2.61}]}, "doubts": ["Some of these results are doubtful; see the notes after them."], "notes_on_the_results": {"doubts": ["A host atom has moved 0.86 Å from its site, so the name says only how the defect began, and the method is less reliable for it.", "Even the large cell's outer half moves by 0.05 Å (rms), where under 0.01 is usual, so the defect's resistivity and energy may depend on the cell.", "Spin–orbit coupling, which these values lack, raises the small cell's by 18%."]}}, {"defect": "Cl on the Si site", "the added resistivity in the dilute limit, in µΩ·cm per at.%, as a mean over directions": {"r²SCAN": 24.2, "PBEsol": 24.2, "RPBE": 23.7, "LAK": 24.0}, "the methods' range, as % of their mean": 2, "that resistivity along each axis, in r²SCAN": {"a": 30.4, "c": 12.0}, "that resistivity from the small cell, in r²SCAN": {"relaxed": 24.2, "with the host's atoms left on their sites": 19.5, "relaxed, with spin–orbit coupling": 27.1}, "the relaxed defect, in r²SCAN": {"nearest atoms' distances from it, Å (and those of their sites in the perfect crystal)": ["6 Pt at 2.67 (2.47)", "2 Pt at 2.68 (2.47)"], "largest move of a host atom, Å": 0.26, "swelling of the crystal at a fixed number of sites, Å³, from the stress": 10.8, "Bader charge, e": -0.37, "host atoms' median Bader charges, e": {"Si": 1.62, "Pt": -0.8}}, "search": {"starts": 2, "of which ended in this form": 2}}, {"defect": "Cl on the Pt site", "the added resistivity in the dilute limit, in µΩ·cm per at.%, as a mean over directions": {"r²SCAN": 26.3, "PBEsol": 27.1, "RPBE": 25.8, "LAK": 25.3}, "the methods' range, as % of their mean": 7, "that resistivity along each axis, in r²SCAN": {"a": 34.5, "c": 9.88}, "that resistivity from the small cell, in r²SCAN": {"relaxed": 26.6, "with the host's atoms left on their sites": 27.0, "relaxed, with spin–orbit coupling": 30.2}, "the relaxed defect, in r²SCAN": {"nearest atoms' distances from it, Å (and those of their sites in the perfect crystal)": ["1 Si at 2.32 (2.08)", "2 Pt at 2.53 (2.45)", "2 Si at 2.69 (2.53)", "1 Si at 2.90 (2.90)"], "largest move of a host atom, Å": 0.24, "distance from the site's middle, Å": 0.51, "swelling of the crystal at a fixed number of sites, Å³, from the stress": 8.4, "Bader charge, e": -0.58, "host atoms' median Bader charges, e": {"Si": 1.61, "Pt": -0.8}}, "search": {"starts": 2, "of which ended in this form": 2}}], "where it sits": {"about": "Each place's energy over the lowest one's, in eV, with any host atom that it replaces returned to the crystal. Vibrations are left out, and this doesn't say how much dissolves. The energies depend on the host's chemical potentials, and are given at the two outer bounds, where one of its own point defects costs nothing. A compound that forms a second phase first can stop an eV or more short of either. A functional is left out if those defects lack it, or if in it they would form by themselves. A place that is lowest at both bounds is lowest at any composition, and otherwise these don't settle it.", "at the bound that is rich in Pt": {"between the sites": {"r²SCAN": 1.94, "PBEsol": 1.93, "RPBE": 1.81}, "on the Si site": {"r²SCAN": 0.0, "PBEsol": 0.0, "RPBE": 0.0}, "on the Pt site": {"r²SCAN": 1.0, "PBEsol": 1.04, "RPBE": 0.83}}, "at the bound that is rich in Si": {"between the sites": {"r²SCAN": 2.46, "PBEsol": 2.43, "RPBE": 2.37}, "on the Si site": {"r²SCAN": 3.57, "PBEsol": 3.58, "RPBE": 3.32}, "on the Pt site": {"r²SCAN": 0.0, "PBEsol": 0.0, "RPBE": 0.0}}, "halfway between those": {"between the sites": {"r²SCAN": 1.7, "PBEsol": 1.66, "RPBE": 1.67}, "on the Si site": {"r²SCAN": 1.29, "PBEsol": 1.27, "RPBE": 1.24}, "on the Pt site": {"r²SCAN": 0.0, "PBEsol": 0.0, "RPBE": 0.0}}}, "series": ["The resistivity of Cl between the sites in conductors for wiring", "The resistivity of foreign atoms between the sites of Pt2Si", "The resistivity of Cl in place of an atom in conductors for wiring", "The resistivity of foreign atoms on the Si site of Pt2Si", "The resistivity of foreign atoms on the Pt site of Pt2Si"], "structures, in r²SCAN": {"crystal": {"primitive vectors, Å": [[-3.9455, 0.0, 0.0], [0.0, 3.9455, 0.0], [1.9727, -1.9727, -2.9772]], "atoms, Å": ["Si 0 0 0", "Pt -1.9727 0 -1.4886", "Pt 0 1.9727 -1.4886"], "supercell, in primitive vectors": [[-3, -3, 0], [-3, 3, 0], [-5, -2, -4]]}, "Cl between the sites": {"place in the crystal, Å": [0.903, 3.042, 0.0], "nearest atoms, from there": ["Cl 0 0 0", "Si -1.512 1.512 0", "Pt -0.977 -1.197 1.925", "Pt 1.197 0.977 1.925", "Pt 1.197 0.977 -1.925", "Pt -0.977 -1.197 -1.925", "Si 2.971 0.954 0", "Si -0.954 -2.971 0", "Si 1.108 -1.108 -3.121", "Si 1.108 -1.108 3.121", "Pt -2.895 0.882 1.761", "Pt -0.882 2.895 1.761", "Pt -2.895 0.882 -1.761", "Pt -0.882 2.895 -1.761", "Pt 1.048 -3.029 1.508", "Pt 3.029 -1.048 1.508", "Pt 1.048 -3.029 -1.508", "Pt 3.029 -1.048 -1.508", "Si 2.998 -2.998 0", "Si 1.142 2.962 -3.151", "Si -2.962 -1.142 -3.151", "Si -2.962 -1.142 3.151", "Si 1.142 2.962 3.151", "Pt -2.912 -3.066 1.517", "Pt 3.066 2.912 1.517", "Pt 3.066 2.912 -1.517", "Pt -2.912 -3.066 -1.517"]}, "Cl on the Si site": {"place in the crystal, Å": [0.0, 0.0, 0.0], "nearest atoms, from there": ["Cl 0 0.002 0", "Pt 0 -2.033 1.736", "Pt 0 -2.033 -1.736", "Pt -2.033 0 1.737", "Pt 0 2.033 1.738", "Pt 2.033 0 1.737", "Pt 2.033 0 -1.737", "Pt -2.033 0 -1.737", "Pt 0 2.033 -1.738", "Si -3.8 0 0", "Si 0 3.8 0", "Si 0 -3.8 0", "Si 3.8 0 0", "Si -2.001 -2.001 -3.061", "Si -2.001 -2.001 3.061", "Si 2.001 -2.001 -3.061", "Si 2.001 -2.001 3.061", "Si -2.002 2.001 -3.061", "Si -2.002 2.001 3.061", "Si 2.002 2.001 -3.061", "Si 2.002 2.001 3.061"]}, "Cl on the Pt site": {"place in the crystal, Å": [-1.973, 0.0, -1.489], "nearest atoms, from there": ["Cl 0 0.515 -0.003", "Si 0 -1.981 -1.49", "Si -2.088 -0.06 1.592", "Si 2.088 -0.06 1.592", "Si 0 2.135 -1.67", "Pt 1.971 -1.963 0.025", "Pt -1.971 -1.963 0.025", "Pt -2.027 2.027 -0.013", "Pt 2.027 2.027 -0.013", "Pt 0 -0.039 3.029", "Pt 0 0.004 -3.067", "Pt 0 -3.93 0.015", "Pt -3.942 0.007 0.001", "Pt 3.942 0.007 0.001", "Pt 0 3.965 -0.035", "Pt -1.961 -1.962 -2.97", "Pt 1.961 -1.962 -2.97", "Pt -1.974 1.944 2.981", "Pt 1.974 1.944 2.981", "Pt -1.977 1.992 -3.023", "Pt 1.977 1.992 -3.023", "Pt -1.988 -1.999 3.025", "Pt 1.988 -1.999 3.025", "Si -3.918 -1.974 -1.464", "Si 3.918 -1.974 -1.464"]}}, "run_times": ["r²SCAN relaxation of the perfect crystal in our DFT code (3 atoms): 18 s on 8 vCPUs (AMD EPYC).", "r²SCAN relaxations from several starts, without symmetry, in our DFT code, 3 runs (81 to 82 atoms): 1,136 to 2,008 s each on 16 vCPUs (AMD EPYC, AMD EPYC 9755, Intel Xeon).", "r²SCAN search for lower electronic states in our DFT code, 3 runs (81 to 82 atoms): 481 to 738 s each on 16 vCPUs (AMD EPYC, AMD EPYC 9R45).", "PBEsol stresses of the perfect crystal, for its volume, in our DFT code (3 atoms): 26 s on 8 vCPUs (AMD EPYC).", "PBEsol search for lower electronic states in our DFT code, 3 runs (81 to 82 atoms): 374 to 677 s each on 16 vCPUs (AMD EPYC, Intel Xeon, Intel Xeon 6975P-C).", "RPBE stresses of the perfect crystal, for its volume, in our DFT code (3 atoms): 25 s on 8 vCPUs (AMD EPYC).", "RPBE search for lower electronic states in our DFT code, 3 runs (81 to 82 atoms): 424 to 1,116 s each on 16 vCPUs (Intel Xeon, Intel Xeon Platinum 8488C).", "r²SCAN relaxation in our DFT code, 2 runs (216 to 217 atoms): 1,101 to 1,780 s each on 16 vCPUs (Intel Xeon).", "r²SCAN residual resistivity in our DFT code, in which at least one calculation stopped for want of memory: 644 s on 16 vCPUs (Intel Xeon).", "r²SCAN residual resistivity in our DFT code (217 atoms): 34 s on one H100.", "PBEsol residual resistivity in our DFT code, in which at least one calculation stopped for want of memory, 3 runs: 229 to 613 s each on 16 vCPUs (AMD EPYC, Intel Xeon 6975P-C).", "PBEsol residual resistivity in our DFT code, 2 runs (216 to 217 atoms): 25 to 28 s each on one H100.", "RPBE residual resistivity in our DFT code, in which at least one calculation stopped for want of memory, 2 runs: 647 to 664 s each on 16 vCPUs (AMD EPYC 9755, Intel Xeon 6975P-C).", "RPBE residual resistivity in our DFT code, 2 runs (216 to 217 atoms): 27 to 30 s each on one H100.", "LAK stresses of the perfect crystal, for its volume, in our DFT code (3 atoms): 37 s on 8 vCPUs (AMD EPYC).", "LAK residual resistivity in our DFT code, in which at least one calculation stopped for want of memory, 2 runs: 393 to 557 s each on 16 vCPUs (AMD EPYC, Intel Xeon 6975P-C).", "LAK residual resistivity in our DFT code, 2 runs (216 to 217 atoms): 36 to 38 s each on one H100.", "r²SCAN residual resistivity in our DFT code, 7 runs (81 to 216 atoms): 123 to 1,197 s each on 16 vCPUs (AMD EPYC, Intel Xeon, Intel Xeon 6975P-C, Intel Xeon Platinum 8488C).", "r²SCAN+SOC residual resistivity in our DFT code, in which at least one calculation stopped for want of memory, 3 runs: 553 to 971 s each on 16 vCPUs (AMD EPYC, Intel Xeon).", "r²SCAN+SOC residual resistivity in our DFT code, 2 runs (81 to 82 atoms): 651 to 1,052 s each on 32 vCPUs (AMD EPYC, AMD EPYC 9755).", "r²SCAN single point on the perfect supercell in our DFT code, 2 runs (81 to 216 atoms): 21 to 80 s each on 16 vCPUs (AMD EPYC, Intel Xeon).", "PBEsol single point on the perfect supercell in our DFT code (216 atoms): 33 s on 16 vCPUs (AMD EPYC).", "RPBE single point on the perfect supercell in our DFT code (216 atoms): 37 s on 16 vCPUs (AMD EPYC).", "r²SCAN stresses of the perfect crystal, for its volume, in our DFT code (3 atoms): 28 s on 8 vCPUs (AMD EPYC).", "PBEsol residual resistivity in our DFT code (216 atoms): 554 s on 32 vCPUs (AMD EPYC 9755).", "RPBE residual resistivity in our DFT code (216 atoms): 1,158 s on 16 vCPUs (Intel Xeon Platinum 8488C).", "LAK residual resistivity in our DFT code (216 atoms): 499 s on 16 vCPUs (AMD EPYC 9R45).", "r²SCAN+SOC residual resistivity in our DFT code (81 atoms): 37 s on one H100.", "r²SCAN relaxation in our DFT code, in which at least one calculation stopped for want of memory: 754 s on 16 vCPUs (AMD EPYC).", "r²SCAN relaxation in our DFT code (216 atoms): 1,369 s on 32 vCPUs (Intel Xeon)."]}